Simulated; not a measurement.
{"material": "amorphous Ta₀.₇Pr₀.₃O₂.₂ on GaN", "family": "amorphous insulators on GaN and silicon carbide", "design": {"channel": "GaN", "host": "Ta", "guest": "Pr", "share": 0.3, "nitrogen": 0}, "what": "one periodic stack of amorphous Ta₀.₇Pr₀.₃O₂.₂ and GaN(0001), with two interfaces", "formula": "Ga120Pr9Ta21H18N120O75", "method": "Quenched from the melt with the learned potential PET-MAD, and partly relaxed in r²SCAN (our DFT code) with the channel's inner planes held. The barriers use this stack's line-up, HSE06 edges for the channel, and dielectric-dependent PBE0 edges for the vibrating glass. The channel is two mirrored halves, whose backs are capped with hydrogen and face each other across a gap.", "check_against_measurements": {"summary": "Barriers for holes were compared with 18 photoemission values from three groups, mostly of simple oxides on GaN. A change of insulator within one group's values was 0.63 eV off, against 1.03 eV for predicting no change, but among the metal oxides alone it was hardly better than predicting no change. Barriers for electrons failed the same check (1.6 eV off, no better than no change), and oxynitrides, the interface's own dipole and the other properties are unchecked.", "properties": {"barrier for holes": {"bar": "missed, with an error in a change of 0.63 eV, where 0.5 was allowed and predicting no change gives 1.03", "least_change_taken_as_resolved": "0.65 eV"}}, "failed": {"barrier for electrons": "an error in a change of 1.63 eV, against a bar of 0.50 and 1.60 for predicting no change"}}, "known_limit": "Against 12 measured cases on GaN and SiC, ten of this method's conduction edges were within about 0.8 eV, as often high as low. MgO's was about 3 eV too low, and that of an oxide of Al and Ti 1.5 eV too high. So a change in the barrier for electrons between insulators was no better than predicting none. Where our DFT code holds a lanthanide's 4f shell in the core, it uses pslibrary's PAW files with an added f projector. That projector was set by agreement with VASP, so a repeat in VASP isn't wholly independent.", "caveats": ["The learned potential treated Pr as La. DFT has Pr with its 4f shell in the core, so the edges leave out any 4f levels.", "By our own rule, a cell is partly crystallised if its cations' strongest Bragg peak is over half a perfect crystal's. Glassy ones have 0.15 to 0.4 of it, and some lie between.", "The hybrid's gaps of these glasses can miss those of real films by about 2 eV either way. Silica's is 9.9 eV against a measured 8.9 (Afanas'ev and Stesmans, 2000), and MgO's barriers on GaN are 2.3 eV for holes and 0.1 for electrons, against a measured 1.2 and 2.8 (Supardan and colleagues, 2019)."], "against_photoemission": "This very pair wasn't compared. In the check's Ta₂O₅ on GaN, the insulator's conduction edge over the channel's valence edge is 0.78 eV above one group's measured value, and the barrier for holes is 0.44 eV above one group's measured value. This design may miss by another amount.", "quench_ps": 13.8, "partly_crystallised": false, "strongest_bragg_peak_of_the_cations": 0.259, "barriers_ev": {"electrons": 1.169, "holes": 1.325}, "r2scan_gap_at_one_k_point_ev": 2.351, "largest_force_left_ev_angstrom": 0.106, "structure_from_learned_potential": {"lattice_angstrom": [[9.567, 5.524, 0.0], [-9.567, 5.524, 0.0], [0.0, 0.0, 45.097]], "sites_fractional": [["Ga", 0.9972, 0.5043, 0.6218], ["Ga", 0.1656, 0.8351, 0.6228], ["Ga", 0.0005, 0.0038, 0.6223], ["Ga", 0.1622, 0.3337, 0.6184], ["Ga", 0.3265, 0.663, 0.6223], ["Ga", 0.3308, 0.171, 0.623], ["Ga", 0.4995, 0.5054, 0.6215], ["Ga", 0.6627, 0.8377, 0.6232], ["Ga", 0.4962, 0.0049, 0.6197], ["Ga", 0.6662, 0.3373, 0.6226], ["Ga", 0.8309, 0.6764, 0.622], ["Ga", 0.8315, 0.168, 0.6216], ["N", 0.1643, 0.668, 0.6074], ["N", 0.3302, 0.0053, 0.608], ["N", 0.1657, 0.1683, 0.6068], ["N", 0.332, 0.5, 0.607], ["N", 0.4942, 0.8333, 0.6088], ["N", 0.4991, 0.3367, 0.6089], ["N", 0.6639, 0.6732, 0.6072], ["N", 0.8313, 1.0, 0.6084], ["N", 0.666, 0.1718, 0.6074], ["N", 0.8309, 0.5068, 0.609], ["N", 0.9997, 0.8377, 0.6078], ["N", 0.9941, 0.3354, 0.607], ["Ga", 0.1665, 0.667, 0.5646], ["Ga", 0.3321, 0.0006, 0.5647], ["Ga", 0.1666, 0.1661, 0.5641], ["Ga", 0.3338, 0.5004, 0.5641], ["Ga", 0.4994, 0.8326, 0.5649], ["Ga", 0.4997, 0.3335, 0.5651], ["Ga", 0.6667, 0.668, 0.5645], ["Ga", 0.8332, 0.9994, 0.5649], ["Ga", 0.6671, 0.1679, 0.5644], ["Ga", 0.8332, 0.5012, 0.5651], ["Ga", 0.0002, 0.834, 0.5649], ["Ga", 0.9986, 0.3335, 0.5641], ["N", 0.0, 0.5, 0.5504], ["N", 0.1667, 0.8333, 0.5504], ["N", 0.0, 0.0, 0.5504], ["N", 0.1667, 0.3333, 0.5504], ["N", 0.3333, 0.6667, 0.5504], ["N", 0.3333, 0.1667, 0.5504], ["N", 0.5, 0.5, 0.5504], ["N", 0.6667, 0.8333, 0.5504], ["N", 0.5, 0.0, 0.5504], ["N", 0.6667, 0.3333, 0.5504], ["N", 0.8333, 0.6667, 0.5504], ["N", 0.8333, 0.1667, 0.5504], ["Ga", 0.0, 0.5, 0.507], ["Ga", 0.1667, 0.8333, 0.507], ["Ga", 0.0, 0.0, 0.507], ["Ga", 0.1667, 0.3333, 0.507], ["Ga", 0.3333, 0.6667, 0.507], ["Ga", 0.3333, 0.1667, 0.507], ["Ga", 0.5, 0.5, 0.507], ["Ga", 0.6667, 0.8333, 0.507], ["Ga", 0.5, 0.0, 0.507], ["Ga", 0.6667, 0.3333, 0.507], ["Ga", 0.8333, 0.6667, 0.507], ["Ga", 0.8333, 0.1667, 0.507], ["N", 0.1667, 0.6667, 0.4928], ["N", 0.3333, 1.0, 0.4928], ["N", 0.1667, 0.1667, 0.4928], ["N", 0.3333, 0.5, 0.4928], ["N", 0.5, 0.8333, 0.4928], ["N", 0.5, 0.3333, 0.4928], ["N", 0.6667, 0.6667, 0.4928], ["N", 0.8333, 1.0, 0.4928], ["N", 0.6667, 0.1667, 0.4928], ["N", 0.8333, 0.5, 0.4928], ["N", 0.0, 0.8333, 0.4928], ["N", 1.0, 0.3333, 0.4928], ["Ga", 0.1667, 0.6667, 0.4494], ["Ga", 0.3333, 1.0, 0.4494], ["Ga", 0.1667, 0.1667, 0.4494], ["Ga", 0.3333, 0.5, 0.4494], ["Ga", 0.5, 0.8333, 0.4494], ["Ga", 0.5, 0.3333, 0.4494], ["Ga", 0.6667, 0.6667, 0.4494], ["Ga", 0.8333, 1.0, 0.4494], ["Ga", 0.6667, 0.1667, 0.4494], ["Ga", 0.8333, 0.5, 0.4494], ["Ga", 0.0, 0.8333, 0.4494], ["Ga", 1.0, 0.3333, 0.4494], ["N", 0.0, 0.5, 0.4352], ["N", 0.1667, 0.8333, 0.4352], ["N", 0.0, 0.0, 0.4352], ["N", 0.1667, 0.3333, 0.4352], ["N", 0.3333, 0.6667, 0.4352], ["N", 0.3333, 0.1667, 0.4352], ["N", 0.5, 0.5, 0.4352], ["N", 0.6667, 0.8333, 0.4352], ["N", 0.5, 0.0, 0.4352], ["N", 0.6667, 0.3333, 0.4352], ["N", 0.8333, 0.6667, 0.4352], ["N", 0.8333, 0.1667, 0.4352], ["Ga", 0.0, 0.5, 0.3918], ["Ga", 0.1667, 0.8333, 0.3918], ["Ga", 0.0, 0.0, 0.3918], ["Ga", 0.1667, 0.3333, 0.3918], ["Ga", 0.3333, 0.6667, 0.3918], ["Ga", 0.3333, 0.1667, 0.3918], ["Ga", 0.5, 0.5, 0.3918], ["Ga", 0.6667, 0.8333, 0.3918], ["Ga", 0.5, 0.0, 0.3918], ["Ga", 0.6667, 0.3333, 0.3918], ["Ga", 0.8333, 0.6667, 0.3918], ["Ga", 0.8333, 0.1667, 0.3918], ["N", 0.1667, 0.6667, 0.3776], ["N", 0.3333, 1.0, 0.3776], ["N", 0.1667, 0.1667, 0.3776], ["N", 0.3333, 0.5, 0.3776], ["N", 0.5, 0.8333, 0.3776], ["N", 0.5, 0.3333, 0.3776], ["N", 0.6667, 0.6667, 0.3776], ["N", 0.8333, 1.0, 0.3776], ["N", 0.6667, 0.1667, 0.3776], ["N", 0.8333, 0.5, 0.3776], ["N", 0.0, 0.8333, 0.3776], ["N", 1.0, 0.3333, 0.3776], ["H", 0.3333, 1.0, 0.355], ["H", 0.1667, 0.1667, 0.355], ["H", 0.3333, 0.5, 0.355], ["H", 0.5, 0.8333, 0.355], ["H", 0.6667, 0.6667, 0.355], ["H", 0.6667, 0.1667, 0.355], ["H", 0.8333, 0.5, 0.355], ["H", 0.0, 0.8333, 0.355], ["H", 1.0, 0.3333, 0.355], ["Ga", 0.9981, 0.505, 0.9986], ["Ga", 0.1688, 0.8322, 0.9991], ["Ga", 0.006, 0.0019, 0.0012], ["Ga", 0.1637, 0.3382, 0.9996], ["Ga", 0.3352, 0.6664, 0.0005], ["Ga", 0.3396, 0.1644, 0.0024], ["Ga", 0.4966, 0.4952, 0.0001], ["Ga", 0.6715, 0.8391, 0.0022], ["Ga", 0.5005, 0.9957, 0.0023], ["Ga", 0.6697, 0.3338, 0.0016], ["Ga", 0.8279, 0.6668, 0.9977], ["Ga", 0.836, 0.1701, 0.0004], ["N", 0.1681, 0.667, 0.0139], ["N", 0.333, 0.9959, 0.0152], ["N", 0.1725, 0.1712, 0.0132], ["N", 0.3322, 0.4997, 0.0144], ["N", 0.5018, 0.8318, 0.0152], ["N", 0.5028, 0.3329, 0.0151], ["N", 0.6629, 0.6665, 0.0139], ["N", 0.8404, 0.0049, 0.0149], ["N", 0.6677, 0.1643, 0.0147], ["N", 0.8316, 0.5034, 0.014], ["N", 0.001, 0.8319, 0.0129], ["N", 0.9984, 0.3379, 0.0142], ["Ga", 0.1666, 0.6664, 0.0572], ["Ga", 0.3327, 0.9987, 0.0582], ["Ga", 0.1675, 0.1679, 0.0574], ["Ga", 0.3333, 0.5001, 0.0575], ["Ga", 0.5, 0.8326, 0.0582], ["Ga", 0.5008, 0.3339, 0.0581], ["Ga", 0.6665, 0.6662, 0.0573], ["Ga", 0.8344, 0.0011, 0.0581], ["Ga", 0.6673, 0.1665, 0.058], ["Ga", 0.8337, 0.5011, 0.0572], ["Ga", 1.0, 0.8324, 0.0569], ["Ga", 0.9999, 0.3345, 0.0574], ["N", 0.0, 0.5, 0.0718], ["N", 0.1667, 0.8333, 0.0718], ["N", 0.0, 0.0, 0.0718], ["N", 0.1667, 0.3333, 0.0718], ["N", 0.3333, 0.6667, 0.0718], ["N", 0.3333, 0.1667, 0.0718], ["N", 0.5, 0.5, 0.0718], ["N", 0.6667, 0.8333, 0.0718], ["N", 0.5, 0.0, 0.0718], ["N", 0.6667, 0.3333, 0.0718], ["N", 0.8333, 0.6667, 0.0718], ["N", 0.8333, 0.1667, 0.0718], ["Ga", 0.0, 0.5, 0.1152], ["Ga", 0.1667, 0.8333, 0.1152], ["Ga", 0.0, 0.0, 0.1152], ["Ga", 0.1667, 0.3333, 0.1152], ["Ga", 0.3333, 0.6667, 0.1152], ["Ga", 0.3333, 0.1667, 0.1152], ["Ga", 0.5, 0.5, 0.1152], ["Ga", 0.6667, 0.8333, 0.1152], ["Ga", 0.5, 0.0, 0.1152], ["Ga", 0.6667, 0.3333, 0.1152], ["Ga", 0.8333, 0.6667, 0.1152], ["Ga", 0.8333, 0.1667, 0.1152], ["N", 0.1667, 0.6667, 0.1294], ["N", 0.3333, 1.0, 0.1294], ["N", 0.1667, 0.1667, 0.1294], ["N", 0.3333, 0.5, 0.1294], ["N", 0.5, 0.8333, 0.1294], ["N", 0.5, 0.3333, 0.1294], ["N", 0.6667, 0.6667, 0.1294], ["N", 0.8333, 1.0, 0.1294], ["N", 0.6667, 0.1667, 0.1294], ["N", 0.8333, 0.5, 0.1294], ["N", 0.0, 0.8333, 0.1294], ["N", 1.0, 0.3333, 0.1294], ["Ga", 0.1667, 0.6667, 0.1728], ["Ga", 0.3333, 1.0, 0.1728], ["Ga", 0.1667, 0.1667, 0.1728], ["Ga", 0.3333, 0.5, 0.1728], ["Ga", 0.5, 0.8333, 0.1728], ["Ga", 0.5, 0.3333, 0.1728], ["Ga", 0.6667, 0.6667, 0.1728], ["Ga", 0.8333, 1.0, 0.1728], ["Ga", 0.6667, 0.1667, 0.1728], ["Ga", 0.8333, 0.5, 0.1728], ["Ga", 0.0, 0.8333, 0.1728], ["Ga", 1.0, 0.3333, 0.1728], ["N", 0.0, 0.5, 0.187], ["N", 0.1667, 0.8333, 0.187], ["N", 0.0, 0.0, 0.187], ["N", 0.1667, 0.3333, 0.187], ["N", 0.3333, 0.6667, 0.187], ["N", 0.3333, 0.1667, 0.187], ["N", 0.5, 0.5, 0.187], ["N", 0.6667, 0.8333, 0.187], ["N", 0.5, 0.0, 0.187], ["N", 0.6667, 0.3333, 0.187], ["N", 0.8333, 0.6667, 0.187], ["N", 0.8333, 0.1667, 0.187], ["Ga", 0.0, 0.5, 0.2304], ["Ga", 0.1667, 0.8333, 0.2304], ["Ga", 0.0, 0.0, 0.2304], ["Ga", 0.1667, 0.3333, 0.2304], ["Ga", 0.3333, 0.6667, 0.2304], ["Ga", 0.3333, 0.1667, 0.2304], ["Ga", 0.5, 0.5, 0.2304], ["Ga", 0.6667, 0.8333, 0.2304], ["Ga", 0.5, 0.0, 0.2304], ["Ga", 0.6667, 0.3333, 0.2304], ["Ga", 0.8333, 0.6667, 0.2304], ["Ga", 0.8333, 0.1667, 0.2304], ["N", 0.1667, 0.6667, 0.2446], ["N", 0.3333, 1.0, 0.2446], ["N", 0.1667, 0.1667, 0.2446], ["N", 0.3333, 0.5, 0.2446], ["N", 0.5, 0.8333, 0.2446], ["N", 0.5, 0.3333, 0.2446], ["N", 0.6667, 0.6667, 0.2446], ["N", 0.8333, 1.0, 0.2446], ["N", 0.6667, 0.1667, 0.2446], ["N", 0.8333, 0.5, 0.2446], ["N", 0.0, 0.8333, 0.2446], ["N", 1.0, 0.3333, 0.2446], ["H", 0.3333, 1.0, 0.2672], ["H", 0.1667, 0.1667, 0.2672], ["H", 0.3333, 0.5, 0.2672], ["H", 0.5, 0.8333, 0.2672], ["H", 0.6667, 0.6667, 0.2672], ["H", 0.6667, 0.1667, 0.2672], ["H", 0.8333, 0.5, 0.2672], ["H", 0.0, 0.8333, 0.2672], ["H", 1.0, 0.3333, 0.2672], ["O", 0.6678, 0.5684, 0.8987], ["Ta", 0.3096, 0.7629, 0.8198], ["O", 0.4334, 0.5229, 0.8441], ["O", 0.2189, 0.8732, 0.736], ["O", 0.5056, 0.0208, 0.6607], ["O", 0.1195, 0.4085, 0.8695], ["O", 0.4909, 0.8913, 0.7142], ["Ta", 0.6363, 0.019, 0.6842], ["O", 0.2838, 0.6019, 0.661], ["O", 0.4992, 0.2659, 0.908], ["O", 0.6711, 0.3449, 0.6639], ["O", 0.3566, 0.4509, 0.7678], ["O", 0.8637, 0.4319, 0.7205], ["O", 0.5304, 0.5518, 0.6612], ["Ta", 0.6591, 0.6855, 0.6867], ["O", 0.7277, 0.8337, 0.7798], ["O", 0.0547, 0.9681, 0.8791], ["Ta", 0.6671, 0.4091, 0.8899], ["Ta", 0.8651, 0.9295, 0.7522], ["O", 0.0609, 0.8542, 0.8126], ["O", 0.8058, 0.6773, 0.9578], ["O", 0.6553, 0.2913, 0.9612], ["Pr", 0.955, 0.6896, 0.9235], ["O", 0.9519, 0.1389, 0.9055], ["O", 0.7034, 0.9796, 0.8655], ["Pr", 0.0188, 0.3742, 0.8212], ["O", 0.9972, 0.4881, 0.663], ["O", 0.3557, 0.6884, 0.9593], ["O", 0.303, 0.1011, 0.7729], ["O", 0.5009, 0.8186, 0.8198], ["O", 0.8344, 0.4398, 0.905], ["O", 0.9163, 0.5345, 0.815], ["O", 0.5087, 0.0343, 0.7666], ["O", 0.9612, 0.8063, 0.7514], ["O", 0.354, 0.4955, 0.9085], ["Pr", 0.0256, 0.8263, 0.6959], ["O", 0.0338, 0.0323, 0.776], ["O", 0.7233, 0.5851, 0.8106], ["O", 0.6524, 0.1348, 0.9105], ["O", 0.8499, 0.1664, 0.9586], ["Pr", 0.2864, 0.2784, 0.935], ["O", 0.7964, 0.8772, 0.9082], ["O", 0.4958, 0.0454, 0.8524], ["O", 0.47, 0.8118, 0.9057], ["Ta", 0.8911, 0.7143, 0.8315], ["Ta", 0.5182, 0.1469, 0.94], ["O", 0.688, 0.1734, 0.712], ["Ta", 0.1281, 0.9236, 0.7729], ["Ta", 0.3794, 0.863, 0.7469], ["O", 0.9904, 0.3518, 0.7704], ["Ta", 0.9058, 0.9974, 0.8714], ["O", 0.8208, 0.0794, 0.7516], ["O", 0.8219, 0.8368, 0.8422], ["O", 0.4844, 0.9815, 0.9606], ["O", 0.82, 0.7212, 0.6616], ["Ta", 0.8786, 0.2743, 0.7381], ["O", 0.1288, 0.3133, 0.659], ["O", 0.2616, 0.8443, 0.7883], ["Pr", 0.2791, 0.0313, 0.8641], ["O", 0.6962, 0.8782, 0.9613], ["O", 0.272, 0.2488, 0.8767], ["O", 0.1254, 0.067, 0.7173], ["O", 0.1591, 0.8262, 0.6622], ["O", 0.3712, 0.9794, 0.9087], ["O", 0.4714, 0.4671, 0.96], ["O", 0.7057, 0.5514, 0.7069], ["O", 0.1981, 0.5722, 0.7195], ["O", 0.385, 0.7072, 0.7619], ["O", 0.7944, 0.1271, 0.6612], ["O", 0.5253, 0.3271, 0.7967], ["Pr", 0.5764, 0.6708, 0.9312], ["O", 0.1498, 0.3426, 0.9589], ["O", 0.011, 0.0142, 0.9588], ["O", 0.1634, 0.6608, 0.9119], ["O", 0.5128, 0.2791, 0.7267], ["O", 0.5231, 0.6414, 0.7191], ["Ta", 0.3433, 0.5334, 0.7339], ["O", 0.9846, 0.5204, 0.9587], ["Ta", 0.8624, 0.0163, 0.9402], ["Ta", 0.5571, 0.9857, 0.8844], ["O", 0.3187, 0.1951, 0.6642], ["O", 0.2448, 0.806, 0.8528], ["O", 0.1842, 0.8277, 0.9575], ["O", 0.7092, 0.3064, 0.7697], ["O", 0.9151, 0.6661, 0.8679], ["Ta", 0.3091, 0.7938, 0.9332], ["O", 0.2316, 0.5754, 0.8156], ["O", 0.6401, 0.8434, 0.6665], ["O", 0.9999, 0.2885, 0.7088], ["O", 0.8041, 0.8517, 0.7137], ["Ta", 0.1719, 0.1866, 0.6854], ["O", 0.9451, 0.1238, 0.8395], ["O", 0.031, 0.0315, 0.6629], ["O", 0.7694, 0.2524, 0.822], ["Pr", 0.7183, 0.02, 0.8121], ["Ta", 0.1331, 0.4686, 0.6828], ["Ta", 0.2953, 0.425, 0.8712], ["O", 0.2684, 0.382, 0.7063], ["Ta", 0.4973, 0.2068, 0.7649], ["O", 0.6465, 0.3721, 0.8498], ["Ta", 0.688, 0.3754, 0.7038], ["Pr", 0.5229, 0.6129, 0.7996], ["O", 0.3648, 0.1493, 0.961], ["Ta", 0.7269, 0.3928, 0.8096], ["Pr", 0.0106, 0.3886, 0.9245]]}, "structure_after_r2scan": {"lattice_angstrom": [[9.567, 5.524, 0.0], [-9.567, 5.524, 0.0], [0.0, 0.0, 45.097]], "sites_fractional": [["Ga", 0.9991, 0.5032, 0.6224], ["Ga", 0.1671, 0.8337, 0.6231], ["Ga", 0.0019, 0.0031, 0.6222], ["Ga", 0.163, 0.333, 0.6188], ["Ga", 0.3278, 0.6622, 0.6226], ["Ga", 0.3326, 0.1703, 0.6227], ["Ga", 0.5009, 0.5045, 0.6216], ["Ga", 0.6639, 0.8359, 0.6233], ["Ga", 0.4974, 0.0034, 0.6202], ["Ga", 0.6675, 0.3359, 0.6228], ["Ga", 0.8331, 0.6753, 0.6221], ["Ga", 0.8318, 0.166, 0.6218], ["N", 0.1655, 0.6663, 0.6075], ["N", 0.332, 0.0044, 0.6081], ["N", 0.1672, 0.1683, 0.6069], ["N", 0.3331, 0.4992, 0.6072], ["N", 0.4955, 0.8323, 0.6089], ["N", 0.5011, 0.3363, 0.6089], ["N", 0.666, 0.6724, 0.6074], ["N", 0.8324, 0.9988, 0.6083], ["N", 0.6668, 0.1704, 0.6076], ["N", 0.8328, 0.5056, 0.6093], ["N", 0.0013, 0.837, 0.6078], ["N", 0.9948, 0.3341, 0.6074], ["Ga", 0.1666, 0.6667, 0.5648], ["Ga", 0.3324, 0.0005, 0.5648], ["Ga", 0.1668, 0.1662, 0.5642], ["Ga", 0.3339, 0.5004, 0.5643], ["Ga", 0.4994, 0.8325, 0.565], ["Ga", 0.5001, 0.3336, 0.5651], ["Ga", 0.6671, 0.668, 0.5646], ["Ga", 0.8333, 0.9993, 0.565], ["Ga", 0.6671, 0.1677, 0.5645], ["Ga", 0.8335, 0.5011, 0.5652], ["Ga", 0.0004, 0.8339, 0.5649], ["Ga", 0.9987, 0.3335, 0.5643], ["N", 0.0, 0.5, 0.5504], ["N", 0.1667, 0.8333, 0.5504], ["N", 0.0, 0.0, 0.5504], ["N", 0.1667, 0.3333, 0.5504], ["N", 0.3333, 0.6667, 0.5504], ["N", 0.3333, 0.1667, 0.5504], ["N", 0.5, 0.5, 0.5504], ["N", 0.6667, 0.8333, 0.5504], ["N", 0.5, 0.0, 0.5504], ["N", 0.6667, 0.3333, 0.5504], ["N", 0.8333, 0.6667, 0.5504], ["N", 0.8333, 0.1667, 0.5504], ["Ga", 0.0, 0.5, 0.507], ["Ga", 0.1667, 0.8333, 0.507], ["Ga", 0.0, 0.0, 0.507], ["Ga", 0.1667, 0.3333, 0.507], ["Ga", 0.3333, 0.6667, 0.507], ["Ga", 0.3333, 0.1667, 0.507], ["Ga", 0.5, 0.5, 0.507], ["Ga", 0.6667, 0.8333, 0.507], ["Ga", 0.5, 0.0, 0.507], ["Ga", 0.6667, 0.3333, 0.507], ["Ga", 0.8333, 0.6667, 0.507], ["Ga", 0.8333, 0.1667, 0.507], ["N", 0.1667, 0.6667, 0.4928], ["N", 0.3333, 1.0, 0.4928], ["N", 0.1667, 0.1667, 0.4928], ["N", 0.3333, 0.5, 0.4928], ["N", 0.5, 0.8333, 0.4928], ["N", 0.5, 0.3333, 0.4928], ["N", 0.6667, 0.6667, 0.4928], ["N", 0.8333, 1.0, 0.4928], ["N", 0.6667, 0.1667, 0.4928], ["N", 0.8333, 0.5, 0.4928], ["N", 0.0, 0.8333, 0.4928], ["N", 1.0, 0.3333, 0.4928], ["Ga", 0.1667, 0.6667, 0.4494], ["Ga", 0.3333, 1.0, 0.4494], ["Ga", 0.1667, 0.1667, 0.4494], ["Ga", 0.3333, 0.5, 0.4494], ["Ga", 0.5, 0.8333, 0.4494], ["Ga", 0.5, 0.3333, 0.4494], ["Ga", 0.6667, 0.6667, 0.4494], ["Ga", 0.8333, 1.0, 0.4494], ["Ga", 0.6667, 0.1667, 0.4494], ["Ga", 0.8333, 0.5, 0.4494], ["Ga", 0.0, 0.8333, 0.4494], ["Ga", 1.0, 0.3333, 0.4494], ["N", 0.0, 0.5, 0.4352], ["N", 0.1667, 0.8333, 0.4352], ["N", 0.0, 0.0, 0.4352], ["N", 0.1667, 0.3333, 0.4352], ["N", 0.3333, 0.6667, 0.4352], ["N", 0.3333, 0.1667, 0.4352], ["N", 0.5, 0.5, 0.4352], ["N", 0.6667, 0.8333, 0.4352], ["N", 0.5, 0.0, 0.4352], ["N", 0.6667, 0.3333, 0.4352], ["N", 0.8333, 0.6667, 0.4352], ["N", 0.8333, 0.1667, 0.4352], ["Ga", 0.0, 0.5, 0.3918], ["Ga", 0.1667, 0.8333, 0.3918], ["Ga", 0.0, 0.0, 0.3918], ["Ga", 0.1667, 0.3333, 0.3918], ["Ga", 0.3333, 0.6667, 0.3918], ["Ga", 0.3333, 0.1667, 0.3918], ["Ga", 0.5, 0.5, 0.3918], ["Ga", 0.6667, 0.8333, 0.3918], ["Ga", 0.5, 0.0, 0.3918], ["Ga", 0.6667, 0.3333, 0.3918], ["Ga", 0.8333, 0.6667, 0.3918], ["Ga", 0.8333, 0.1667, 0.3918], ["N", 0.1667, 0.6667, 0.3776], ["N", 0.3333, 1.0, 0.3776], ["N", 0.1667, 0.1667, 0.3776], ["N", 0.3333, 0.5, 0.3776], ["N", 0.5, 0.8333, 0.3776], ["N", 0.5, 0.3333, 0.3776], ["N", 0.6667, 0.6667, 0.3776], ["N", 0.8333, 1.0, 0.3776], ["N", 0.6667, 0.1667, 0.3776], ["N", 0.8333, 0.5, 0.3776], ["N", 0.0, 0.8333, 0.3776], ["N", 1.0, 0.3333, 0.3776], ["H", 0.3333, 1.0, 0.355], ["H", 0.1667, 0.1667, 0.355], ["H", 0.3333, 0.5, 0.355], ["H", 0.5, 0.8333, 0.355], ["H", 0.6667, 0.6667, 0.355], ["H", 0.6667, 0.1667, 0.355], ["H", 0.8333, 0.5, 0.355], ["H", 0.0, 0.8333, 0.355], ["H", 1.0, 0.3333, 0.355], ["Ga", 0.9975, 0.5018, 0.9981], ["Ga", 0.1685, 0.8291, 0.9985], ["Ga", 0.0064, 0.9997, 0.0011], ["Ga", 0.1641, 0.3355, 0.9992], ["Ga", 0.3355, 0.664, 0.0007], ["Ga", 0.3392, 0.1616, 0.0018], ["Ga", 0.4982, 0.4946, 0.0003], ["Ga", 0.6718, 0.8374, 0.0017], ["Ga", 0.5002, 0.9932, 0.0026], ["Ga", 0.6693, 0.3311, 0.0012], ["Ga", 0.828, 0.665, 0.9976], ["Ga", 0.8368, 0.1676, 0.9997], ["N", 0.1679, 0.6643, 0.0137], ["N", 0.3323, 0.9933, 0.015], ["N", 0.1729, 0.1692, 0.0132], ["N", 0.3324, 0.4972, 0.0144], ["N", 0.5024, 0.8299, 0.0153], ["N", 0.5026, 0.3304, 0.0149], ["N", 0.6639, 0.6658, 0.014], ["N", 0.8407, 0.003, 0.0149], ["N", 0.6685, 0.1622, 0.0146], ["N", 0.8314, 0.501, 0.0138], ["N", 0.0018, 0.8299, 0.0129], ["N", 0.9988, 0.3355, 0.0139], ["Ga", 0.1665, 0.6662, 0.057], ["Ga", 0.3324, 0.9984, 0.058], ["Ga", 0.1676, 0.1677, 0.0572], ["Ga", 0.3331, 0.4996, 0.0574], ["Ga", 0.5002, 0.8324, 0.0582], ["Ga", 0.5007, 0.3334, 0.0579], ["Ga", 0.6666, 0.6662, 0.0572], ["Ga", 0.8344, 0.001, 0.0579], ["Ga", 0.6675, 0.1663, 0.0578], ["Ga", 0.8336, 0.5008, 0.057], ["Ga", 0.0001, 0.8321, 0.0568], ["Ga", 0.9999, 0.3343, 0.0571], ["N", 0.0, 0.5, 0.0718], ["N", 0.1667, 0.8333, 0.0718], ["N", 0.0, 0.0, 0.0718], ["N", 0.1667, 0.3333, 0.0718], ["N", 0.3333, 0.6667, 0.0718], ["N", 0.3333, 0.1667, 0.0718], ["N", 0.5, 0.5, 0.0718], ["N", 0.6667, 0.8333, 0.0718], ["N", 0.5, 0.0, 0.0718], ["N", 0.6667, 0.3333, 0.0718], ["N", 0.8333, 0.6667, 0.0718], ["N", 0.8333, 0.1667, 0.0718], ["Ga", 0.0, 0.5, 0.1152], ["Ga", 0.1667, 0.8333, 0.1152], ["Ga", 0.0, 0.0, 0.1152], ["Ga", 0.1667, 0.3333, 0.1152], ["Ga", 0.3333, 0.6667, 0.1152], ["Ga", 0.3333, 0.1667, 0.1152], ["Ga", 0.5, 0.5, 0.1152], ["Ga", 0.6667, 0.8333, 0.1152], ["Ga", 0.5, 0.0, 0.1152], ["Ga", 0.6667, 0.3333, 0.1152], ["Ga", 0.8333, 0.6667, 0.1152], ["Ga", 0.8333, 0.1667, 0.1152], ["N", 0.1667, 0.6667, 0.1294], ["N", 0.3333, 1.0, 0.1294], ["N", 0.1667, 0.1667, 0.1294], ["N", 0.3333, 0.5, 0.1294], ["N", 0.5, 0.8333, 0.1294], ["N", 0.5, 0.3333, 0.1294], ["N", 0.6667, 0.6667, 0.1294], ["N", 0.8333, 1.0, 0.1294], ["N", 0.6667, 0.1667, 0.1294], ["N", 0.8333, 0.5, 0.1294], ["N", 0.0, 0.8333, 0.1294], ["N", 1.0, 0.3333, 0.1294], ["Ga", 0.1667, 0.6667, 0.1728], ["Ga", 0.3333, 1.0, 0.1728], ["Ga", 0.1667, 0.1667, 0.1728], ["Ga", 0.3333, 0.5, 0.1728], ["Ga", 0.5, 0.8333, 0.1728], ["Ga", 0.5, 0.3333, 0.1728], ["Ga", 0.6667, 0.6667, 0.1728], ["Ga", 0.8333, 1.0, 0.1728], ["Ga", 0.6667, 0.1667, 0.1728], ["Ga", 0.8333, 0.5, 0.1728], ["Ga", 0.0, 0.8333, 0.1728], ["Ga", 1.0, 0.3333, 0.1728], ["N", 0.0, 0.5, 0.187], ["N", 0.1667, 0.8333, 0.187], ["N", 0.0, 0.0, 0.187], ["N", 0.1667, 0.3333, 0.187], ["N", 0.3333, 0.6667, 0.187], ["N", 0.3333, 0.1667, 0.187], ["N", 0.5, 0.5, 0.187], ["N", 0.6667, 0.8333, 0.187], ["N", 0.5, 0.0, 0.187], ["N", 0.6667, 0.3333, 0.187], ["N", 0.8333, 0.6667, 0.187], ["N", 0.8333, 0.1667, 0.187], ["Ga", 0.0, 0.5, 0.2304], ["Ga", 0.1667, 0.8333, 0.2304], ["Ga", 0.0, 0.0, 0.2304], ["Ga", 0.1667, 0.3333, 0.2304], ["Ga", 0.3333, 0.6667, 0.2304], ["Ga", 0.3333, 0.1667, 0.2304], ["Ga", 0.5, 0.5, 0.2304], ["Ga", 0.6667, 0.8333, 0.2304], ["Ga", 0.5, 0.0, 0.2304], ["Ga", 0.6667, 0.3333, 0.2304], ["Ga", 0.8333, 0.6667, 0.2304], ["Ga", 0.8333, 0.1667, 0.2304], ["N", 0.1667, 0.6667, 0.2446], ["N", 0.3333, 1.0, 0.2446], ["N", 0.1667, 0.1667, 0.2446], ["N", 0.3333, 0.5, 0.2446], ["N", 0.5, 0.8333, 0.2446], ["N", 0.5, 0.3333, 0.2446], ["N", 0.6667, 0.6667, 0.2446], ["N", 0.8333, 1.0, 0.2446], ["N", 0.6667, 0.1667, 0.2446], ["N", 0.8333, 0.5, 0.2446], ["N", 0.0, 0.8333, 0.2446], ["N", 1.0, 0.3333, 0.2446], ["H", 0.3333, 1.0, 0.2672], ["H", 0.1667, 0.1667, 0.2672], ["H", 0.3333, 0.5, 0.2672], ["H", 0.5, 0.8333, 0.2672], ["H", 0.6667, 0.6667, 0.2672], ["H", 0.6667, 0.1667, 0.2672], ["H", 0.8333, 0.5, 0.2672], ["H", 0.0, 0.8333, 0.2672], ["H", 1.0, 0.3333, 0.2672], ["O", 0.6697, 0.5542, 0.9007], ["Ta", 0.3076, 0.759, 0.8204], ["O", 0.4347, 0.5121, 0.8438], ["O", 0.2134, 0.8565, 0.7344], ["O", 0.5093, 0.0156, 0.6612], ["O", 0.1151, 0.3982, 0.8716], ["O", 0.4909, 0.8802, 0.7138], ["Ta", 0.6395, 0.0122, 0.6845], ["O", 0.288, 0.6017, 0.6615], ["O", 0.4962, 0.2512, 0.907], ["O", 0.6742, 0.3393, 0.664], ["O", 0.369, 0.4448, 0.7686], ["O", 0.8639, 0.4266, 0.722], ["O", 0.5332, 0.5484, 0.6613], ["Ta", 0.6629, 0.6795, 0.687], ["O", 0.7305, 0.8295, 0.7809], ["O", 0.0623, 0.9663, 0.8764], ["Ta", 0.6684, 0.3966, 0.8898], ["Ta", 0.8661, 0.9238, 0.7526], ["O", 0.0489, 0.8273, 0.8104], ["O", 0.8069, 0.6742, 0.958], ["O", 0.651, 0.2842, 0.9611], ["Pr", 0.951, 0.6653, 0.9239], ["O", 0.952, 0.1299, 0.905], ["O", 0.7047, 0.9684, 0.8658], ["Pr", 0.0126, 0.3669, 0.8233], ["O", 0.0023, 0.4877, 0.6637], ["O", 0.3578, 0.6826, 0.9598], ["O", 0.2992, 0.0826, 0.7713], ["O", 0.499, 0.811, 0.8208], ["O", 0.8341, 0.4216, 0.9048], ["O", 0.9105, 0.519, 0.816], ["O", 0.5022, 0.0141, 0.7657], ["O", 0.9588, 0.7974, 0.749], ["O", 0.3631, 0.5016, 0.9079], ["Pr", 0.0286, 0.8357, 0.695], ["O", 0.0346, 0.018, 0.7759], ["O", 0.7173, 0.5693, 0.8104], ["O", 0.651, 0.1222, 0.9112], ["O", 0.8533, 0.1618, 0.9583], ["Pr", 0.3023, 0.289, 0.9348], ["O", 0.8037, 0.8689, 0.908], ["O", 0.5015, 0.0397, 0.8526], ["O", 0.4712, 0.8028, 0.9063], ["Ta", 0.8865, 0.6959, 0.8318], ["Ta", 0.5163, 0.1369, 0.94], ["O", 0.6925, 0.1663, 0.7124], ["Ta", 0.1245, 0.9043, 0.7716], ["Ta", 0.3727, 0.8421, 0.7456], ["O", 0.9935, 0.3467, 0.772], ["Ta", 0.9079, 0.9866, 0.8702], ["O", 0.8257, 0.0757, 0.7525], ["O", 0.8204, 0.8223, 0.843], ["O", 0.4815, 0.9741, 0.9613], ["O", 0.825, 0.7174, 0.662], ["Ta", 0.8817, 0.272, 0.7395], ["O", 0.1317, 0.3135, 0.6596], ["O", 0.2542, 0.8223, 0.7864], ["Pr", 0.297, 0.0441, 0.8673], ["O", 0.6975, 0.873, 0.9609], ["O", 0.2753, 0.2506, 0.8796], ["O", 0.128, 0.0659, 0.7167], ["O", 0.1649, 0.8238, 0.6622], ["O", 0.3702, 0.9687, 0.9093], ["O", 0.4806, 0.4713, 0.9602], ["O", 0.7078, 0.5444, 0.7067], ["O", 0.2118, 0.5753, 0.7204], ["O", 0.3923, 0.6967, 0.7632], ["O", 0.796, 0.1226, 0.6613], ["O", 0.5186, 0.2997, 0.7973], ["Pr", 0.5852, 0.6709, 0.9302], ["O", 0.1521, 0.3372, 0.9586], ["O", 0.0131, 0.0112, 0.9591], ["O", 0.163, 0.6442, 0.9123], ["O", 0.515, 0.2697, 0.7267], ["O", 0.5284, 0.6338, 0.7196], ["Ta", 0.3509, 0.5261, 0.735], ["O", 0.9792, 0.5087, 0.9584], ["Ta", 0.8658, 0.0105, 0.9396], ["Ta", 0.5591, 0.9755, 0.8843], ["O", 0.3233, 0.1938, 0.6638], ["O", 0.2458, 0.8149, 0.8521], ["O", 0.1803, 0.8156, 0.957], ["O", 0.7082, 0.2899, 0.7698], ["O", 0.9098, 0.6487, 0.8687], ["Ta", 0.3077, 0.7818, 0.933], ["O", 0.2286, 0.5703, 0.8202], ["O", 0.6437, 0.838, 0.6663], ["O", 0.0066, 0.2929, 0.7103], ["O", 0.8025, 0.8479, 0.7136], ["Ta", 0.1781, 0.1875, 0.6852], ["O", 0.9422, 0.1155, 0.8388], ["O", 0.0348, 0.03, 0.6627], ["O", 0.7653, 0.2392, 0.8227], ["Pr", 0.7157, 0.0106, 0.8125], ["Ta", 0.1387, 0.4697, 0.6836], ["Ta", 0.2966, 0.4248, 0.8714], ["O", 0.2742, 0.3773, 0.7067], ["Ta", 0.4935, 0.1874, 0.7641], ["O", 0.6414, 0.359, 0.8499], ["Ta", 0.6896, 0.3676, 0.7041], ["Pr", 0.5275, 0.6139, 0.8002], ["O", 0.3631, 0.1452, 0.9605], ["Ta", 0.7201, 0.3762, 0.8095], ["Pr", 0.0103, 0.3734, 0.9238]]}, "definitions": "The barrier for holes is the channel's valence edge less the insulator's, and that for electrons is the insulator's conduction edge less the channel's. By our own rule, the glass's valence edge passes over one filled level for every 20 anions, which in oxides usually puts it 0.2 to 0.7 eV under the highest, and with nitrogen can put it further. Its conduction edge passes over up to as many empty levels that are spread over fewer than ten atoms.", "run_times": ["r²SCAN and HSE06 on the channel's crystal in our DFT code (4 atoms): 11 s on 16 vCPUs (Intel Xeon).", "melt, quench and vibrations of the glass with PET-MAD, 6 runs (96 atoms): 1,158 to 1,336 s each on 4 vCPUs (Intel Xeon).", "r²SCAN relaxation of the glass in our DFT code, 6 runs (96 atoms): 269 to 815 s each on 16 vCPUs (Intel Xeon).", "levels of the glass in our DFT code, once with HSE06 and twice with dielectric-dependent PBE0, 6 runs (96 atoms): 263 to 403 s each on 16 vCPUs (Intel Xeon).", "melt and quench of the insulator on the channel with PET-MAD, 10 runs (273 atoms): 866 to 1,313 s each on 16 vCPUs (AMD EPYC, Intel Xeon).", "r²SCAN relaxation of the stack in our DFT code, 10 runs (363 atoms): 395 to 1,153 s each on 16 vCPUs (Intel Xeon)."]}